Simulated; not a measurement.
{"formula": "KLaIn2Br6", "space_group": "R3", "property": "Bader charges", "method": {"name": "r²SCAN+rVV10, with Bader's analysis of the density", "program": "our DFT code", "known_error": "In our tests on over 100 crystals, our DFT code's and VASP's mean charges of an element differed by 0.01 e in the median, and by about 0.3 e at most, in perchlorates, where our DFT code's match a calculation with all the electrons."}, "notes": ["A Bader charge is not an oxidation state: in a salt it's usually smaller, and in an alloy it also counts how the atoms share the space.", "Our own script averages the atoms' charges, and gives any maximum of the density on a bond between two like atoms of a non-metal or metalloid to those atoms.", "The remaining notes are on the crystal's structure and ground state.", "The gap of a halide in r²SCAN+rVV10 is typically 25 to 35% too narrow, by our tests."], "caution": "The crystal's structure or ground state is in some doubt; see the notes after the results.", "structure": {"cell": {"a": 8.29, "c": 18.925}, "sites": [["K", "3a", 0, 0, 0], ["La", "3a", 0, 0, 0.4824], ["In", "3a", 0, 0, 0.2589], ["In", "3a", 0, 0, 0.7739], ["Br", "9b", -0.0063, 0.3938, 0.2216], ["Br", "9b", 0.0655, 0.6695, 0.0463]], "relaxed_in": "r²SCAN+rVV10", "starting_structure": "a calculated one from the Alexandria database"}, "values": {"mean_charges_e": {"K": 0.85, "La": 2.01, "In": 0.74, "Br": -0.72}, "mean_basin_volumes_Å3": {"K": 21.6, "La": 22.2, "In": 34.4, "Br": 42.4}}, "ground_state": {"method": "r²SCAN+rVV10", "program": "our DFT code", "energy_above_hull_meV_per_atom": 81, "magnetic_order": "none"}, "notes_on_the_results": {"notes": ["The basins leave out 2% of the cell, where the density is under 0.001 electrons per bohr³.", "The remaining notes are on the crystal's structure and ground state.", "The crystal's relaxation moved far from the starting structure."]}, "run_times": {"this_property": ["Our DFT code, r²SCAN+rVV10 single point with Bader charges (10 atoms, 5×5×5 k-mesh): 53 s on 4 vCPUs (Intel Xeon)."]}}